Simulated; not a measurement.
{"formula": "RbCuCl3", "space_group": "Pbcn", "property": "Bader charges", "method": {"name": "r²SCAN+U+rVV10 (U = 3 eV on Cu), with Bader's analysis of the density", "program": "our DFT code", "known_error": "In our tests on over 100 crystals, our DFT code's and VASP's mean charges of an element differed by 0.01 e in the median, and by about 0.3 e at most, in perchlorates, where our DFT code's match a calculation with all the electrons."}, "notes": ["Sites are numbered by element in the order of the structure's list, and are given only where an element's atoms differ by 0.05 e or more.", "A Bader charge is not an oxidation state: in a salt it's usually smaller, and in an alloy it also counts how the atoms share the space.", "Our own script averages the atoms' charges, and gives any maximum of the density on a bond between two like atoms of a non-metal or metalloid to those atoms.", "The remaining notes are on the crystal's structure and ground state.", "In our tests on five chlorides and bromides, the gap in r²SCAN with a U was up to 1.5 eV too narrow.", "r²SCAN+U+rVV10 can choose the wrong magnetic order, or give one to a crystal that really has none."], "structure": {"cell": {"a": 6.929, "b": 11.72, "c": 6.082}, "sites": [["Rb", "4c", 0, 0.3362, 0.25], ["Cu", "4a", 0, 0, 0], ["Cl", "4c", 0, 0.8468, 0.25], ["Cl", "8d", 0.2451, 0.0849, 0.1939]], "relaxed_in": "r²SCAN+U+rVV10 (U = 3 eV on Cu)", "starting_structure": "a calculated one from the Materials Project"}, "values": {"mean_charges_e": {"Rb": 0.88, "Cu": 1.01, "Cl": -0.63}, "charges_of_unlike_sites_e": {"Cl1": -0.59, "Cl2": -0.65}, "mean_basin_volumes_Å3": {"Rb": 27.4, "Cu": 10.5, "Cl": 28.5}}, "ground_state": {"method": "r²SCAN+U+rVV10", "program": "our DFT code", "energy_above_hull_meV_per_atom": 0, "magnetic_order": "antiferromagnetic"}, "run_times": {"this_property": ["Our DFT code, r²SCAN+U+rVV10 single point with Bader charges (40 atoms, 40 k-points, spin-polarised): 2.4 min on 16 vCPUs (AMD EPYC)."]}}